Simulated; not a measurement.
{"formula": "Ba3Pd4Ag2", "space_group": "C2/m", "property": "Bader charges", "method": {"name": "r²SCAN, with Bader's analysis of the density", "program": "our DFT code", "known_error": "In our tests on over 100 crystals, our DFT code's and VASP's mean charges of an element differed by 0.01 e in the median, and by about 0.3 e at most, in perchlorates, where our DFT code's match a calculation with all the electrons."}, "notes": ["A Bader charge is not an oxidation state: in a salt it's usually smaller, and in an alloy it also counts how the atoms share the space.", "Our own script averages the atoms' charges, and gives any maximum of the density on a bond between two like atoms of a non-metal or metalloid to those atoms.", "Electrons between the atoms, as in an electride, count as an atom's unless the density has a maximum there."], "values": {"mean_charges_e": {"Ba": 1.3, "Pd": -0.75, "Ag": -0.44}, "mean_basin_volumes_Å3": {"Ba": 27.1, "Pd": 27.4, "Ag": 26.2}}, "structure": {"cell": {"a": 11.911, "b": 4.615, "c": 9.118, "beta": 103.77}, "sites": [["Ba", "2a", 0, 0, 0], ["Ba", "4i", 0.339, 0, 0.3272], ["Pd", "4i", 0.0591, 0, 0.3939], ["Pd", "4i", 0.2772, 0, 0.9484], ["Ag", "4i", 0.3827, 0, 0.7192]], "relaxed_in": "r²SCAN", "starting_structure": "a calculated one from the Alexandria database"}, "ground_state": {"method": "r²SCAN", "program": "our DFT code", "energy_above_hull_meV_per_atom": 94, "magnetic_order": "none"}, "run_times": {"this_property": ["Our DFT code, r²SCAN single point with Bader charges (9 atoms, 432 k-points): 30 s on 16 vCPUs (Intel Xeon)."]}}